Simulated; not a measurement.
{"formula": "CaSnWO6", "space_group": "P-31c", "property": "effective masses", "method": {"name": "r²SCAN without spin–orbit coupling or phonons, as the bare bands' conductivity masses, averaged over each edge's carriers at 300 K", "program": "The DFT code and BoltzTraP2 26.3.1", "known_error": "We have no test on bands as narrow as its holes', whose masses depend strongly on the functional, and whose real carriers often hop as small polarons, while in our tests the electrons' masses of 12 semiconductors were 8% off HSE06's."}, "notes": ["A carrier's mass is the harmonic mean over directions.", "The distance to the next band is the least at one k-point, among the states within 0.1 eV of the edge.", "Spin–orbit coupling on its heavy atoms can change the masses markedly.", "Coordinates of k are in the reciprocal axes of the conventional cell.", "The remaining notes are on the crystal's structure and ground state.", "In a wide-gap oxide of Ti, V, Nb, Ta, Mo or W, the gap in r²SCAN is typically 0 to 15% below the measured edge of absorption, by our tests."], "values": {"electron_mass_mₑ": 0.91, "electron_masses_by_direction_mₑ": {"in the ab plane": 0.61, "along c": 38}, "electron_density_of_states_mass_mₑ": 1.8, "effective_density_of_conduction_states_at_300_K_per_cm3": 6.3e+19, "conduction_bottom_at": "Γ", "distance_to_the_next_conduction_band_eV": 0.0, "hole_mass_mₑ": 4.8, "hole_masses_by_direction_mₑ": {"in the ab plane": 6.2, "along c": 3.4}, "hole_density_of_states_mass_mₑ": 10, "effective_density_of_valence_states_at_300_K_per_cm3": 7.9e+20, "valence_top_at": "near k = (0.65, −0.31, 0.43)", "distance_to_the_next_valence_band_eV": 0.0}, "structure": {"cell": {"a": 5.296, "c": 9.887}, "sites": [["Ca", "2b", 0, 0, 0], ["Sn", "2c", "1/3", "2/3", 0.25], ["W", "2d", "2/3", "1/3", 0.25], ["O", "12i", 0.0189, 0.3803, 0.6408]], "relaxed_in": "r²SCAN", "starting_structure": "a calculated one from the Alexandria database"}, "ground_state": {"method": "r²SCAN", "program": "dft", "energy_above_hull_meV_per_atom": 135, "magnetic_order": "none"}, "run_times": {"this_property": ["r²SCAN single point with band energies, 2 runs (18 atoms, 48 k-points): 7 s (bands at 1 k-point) and 14 s (bands at 40 k-points) on 4 vCPUs (AMD EPYC).", "r²SCAN single point with band energies, 4 runs (18 atoms, 48 k-points): from 13 s (bands at 134 k-points) to 22 s (bands at 320 k-points) on 16 vCPUs (AMD EPYC), summing to 72 s.", "BoltzTraP2, band interpolation and Boltzmann transport (18 atoms, 9 bands, 357 irreducible k-points): 7 s on 4 vCPUs (AMD EPYC).", "Together these used 21 vCPU-minutes."]}}